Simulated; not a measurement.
{"formula": "Sr3Cu3Si", "space_group": "C2/m", "property": "Bader charges", "method": {"name": "r²SCAN, with Bader's analysis of the density", "program": "our DFT code", "known_error": "In our tests on over 100 crystals, our DFT code's and VASP's mean charges of an element differed by 0.01 e in the median, and by about 0.3 e at most, in perchlorates, where our DFT code's match a calculation with all the electrons."}, "notes": ["Sites are numbered by element in the order of the structure's list, and are given only where an element's atoms differ by 0.05 e or more.", "A Bader charge is not an oxidation state: in a salt it's usually smaller, and in an alloy it also counts how the atoms share the space.", "Our own script averages the atoms' charges, and gives any maximum of the density on a bond between two like atoms of a non-metal or metalloid to those atoms.", "Electrons between the atoms, as in an electride, count as an atom's unless the density has a maximum there."], "structure": {"cell": {"a": 11.826, "b": 4.261, "c": 15.15, "beta": 110.39}, "sites": [["Sr", "4i", 0.0237, 0, 0.3863], ["Sr", "4i", 0.1022, 0, 0.9203], ["Sr", "4i", 0.2451, 0, 0.2323], ["Cu", "4i", 0.293, 0, 0.4654], ["Cu", "4i", 0.4155, 0, 0.9217], ["Cu", "4i", 0.4388, 0, 0.7609], ["Si", "4i", 0.2558, 0, 0.6119]], "relaxed_in": "r²SCAN", "starting_structure": "a calculated one from the Alexandria database"}, "values": {"mean_charges_e": {"Sr": 1.25, "Cu": -0.95, "Si": -0.9}, "charges_of_unlike_sites_e": {"Sr1": 1.31, "Sr2": 1.21, "Sr3": 1.25, "Cu1": -0.52, "Cu2": -1.16, "Cu3": -1.18}, "mean_basin_volumes_Å3": {"Sr": 22.6, "Cu": 28.2, "Si": 26.4}}, "ground_state": {"method": "r²SCAN", "program": "our DFT code", "energy_above_hull_meV_per_atom": 72, "magnetic_order": "none"}, "run_times": {"this_property": ["Our DFT code, r²SCAN single point with Bader charges (14 atoms, 288 k-points): 46 s on 16 vCPUs (Intel Xeon)."]}}